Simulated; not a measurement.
{"formula": "Ce2VO2Se2", "space_group": "C2/m", "property": "band gap", "method": {"name": "HSE06, without phonons or spin–orbit coupling", "program": "dft", "known_error": "In our tests on 44 magnetic insulators of 3d metals, HSE06 missed the measured gap, mostly an edge of absorption, by 0.7 eV on average, and was usually too wide."}, "notes": ["The least direct gap is taken within one spin.", "HSE06 can hold up moments and open a false gap in a compound that is really a metal, as many with one d electron or a mixed valence are.", "Coordinates of k are in the reciprocal axes of the conventional cell.", "The remaining notes are on the crystal's structure and ground state.", "r²SCAN leaves the 4f electron of trivalent Ce at the Fermi level, which can make an insulator a metal. A partly filled 4f shell has several states in r²SCAN, and a calculation can end in one that is up to 0.1 eV per atom above the lowest.", "r²SCAN can choose the wrong magnetic order, or give one to a crystal that really has none."], "caution": "The crystal's structure or ground state is in some doubt; see the notes after the results.", "structure": {"cell": {"a": 11.713, "b": 3.92, "c": 7.03, "beta": 122.33}, "sites": [["Ce", "4i", 0.1954, 0, 0.7421], ["V", "2a", 0, 0, 0], ["O", "4i", 0.1988, 0, 0.0822], ["Se", "4i", 0.4438, 0, 0.6942]], "relaxed_in": "r²SCAN", "starting_structure": "a calculated one from the Alexandria database"}, "values": {"band_gap_eV": 1.97, "gap_type": "between opposite spins", "valence_top_at": "zone-boundary point k = (0, 0, 0.5)", "conduction_bottom_at": "zone-boundary point k = (1, 0, 0)", "least_direct_gap_eV": 2.13, "least_direct_gap_at": "zone-boundary point k = (0, 0, 0.5)"}, "ground_state": {"method": "r²SCAN", "program": "dft", "energy_above_hull_meV_per_atom": 0, "band_gap_eV": 0.64, "magnetic_order": "ferromagnetic", "kind_of_order_is_decided_in_this_method": false}, "notes_on_the_results": {"notes": ["The valence top is in the majority spin, and the conduction bottom in the other.", "The remaining notes are on the crystal's structure and ground state.", "The magnetic order is undecided, since the lowest states are too close to rank with confidence.", "The gap depends on the order: in r²SCAN and on the same k-points, another state, with opposed spins and no net moment, has a gap that is 0.17 eV wider."]}, "run_times": {"this_property": ["HSE06 single point with band energies (7 atoms, 72 k-points, bands at 8 k-points, spin-polarised): 8.0 min on 16 vCPUs (Intel Xeon)."]}}